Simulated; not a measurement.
{"formula": "Ag2MnTeO6", "space_group": "R3", "property": "electronic permittivity and Born charges", "method": {"name": "HSE06 perturbation theory, with the ions held, on the structure from r²SCAN+U (U = 1.7 eV on Mn), in its magnetic order", "program": "dft", "known_error": "In our tests of HSE06 on 15 magnetic insulators, beside four in which it gave no value or didn't finish, the electronic permittivity was typically 6% from the measured one, and no crystal's mean error was much over 10%, except in two compounds of Eu, whose values were 20 and 51% too high."}, "notes": ["The indices and the reflectance, at normal incidence, hold well below the gap and above the vibrations, and the polarisability is by Clausius and Mossotti's relation. A single permittivity is a mean over directions, and the single index and the reflectance follow from the mean electronic permittivity. The principal indices are listed lowest first, and the birefringence is their spread.", "Tensors have x along a and y in the plane of a and b, and a Born tensor is that of the atom at its site's listed position, with a row for each direction of the field. An element's sites are numbered in the structure's order.", "The structure's stability wasn't tested in HSE06.", "The values leave out spin–orbit coupling.", "The remaining notes are on the crystal's structure and ground state.", "In our tests on oxides, the gap in r²SCAN with a U missed measured ones by 0.5 eV on average, and was about as often too wide as too narrow.", "r²SCAN+U can choose the wrong magnetic order, or give one to a crystal that really has none."], "caution": "Some of these results are doubtful; see the notes after them.", "structure": {"cell": {"a": 5.124, "c": 16.826}, "sites": [["Ag", "3a", 0, 0, 0], ["Ag", "3a", 0, 0, 0.2869], ["Mn", "3a", 0, 0, 0.4794], ["Te", "3a", 0, 0, 0.8074], ["O", "9b", 0.008, 0.3844, 0.0794], ["O", "9b", 0.0498, 0.7148, 0.5409]], "relaxed_in": "r²SCAN+U (U = 1.7 eV on Mn)", "starting_structure": "a calculated one, made by putting other elements into a structure from the Materials Project or the Crystallography Open Database and relaxing it with the learned potential PET-OMat"}, "values": {"electronic_permittivity": 5.1, "refractive_index": 2.26, "principal_refractive_indices": [2.143, 2.314, 2.314], "birefringence": 0.17, "reflectance_below_the_gap": 0.149, "electronic_polarisability_Å3_per_formula_unit": 17.6, "electronic_permittivity_tensor": [[5.35, 0, 0], [0, 5.35, 0], [0, 0, 4.59]], "born_charges_e": [{"site": "Ag1", "mean": 1.49, "tensor": [[1.33, 0.05, 0], [-0.05, 1.33, 0], [0, 0, 1.82]]}, {"site": "Ag2", "mean": 1.49, "tensor": [[1.27, 0.05, 0], [-0.05, 1.27, 0], [0, 0, 1.92]]}, {"site": "Mn", "mean": 3.88, "tensor": [[4.55, -0.12, 0], [0.12, 4.55, 0], [0, 0, 2.55]]}, {"site": "Te", "mean": 5.02, "tensor": [[6.11, -0.11, 0], [0.11, 6.11, 0], [0, 0, 2.82]]}, {"site": "O1", "mean": -1.98, "tensor": [[-2.3, -0.68, -0.03], [-1.05, -2.11, -0.51], [0.03, -0.44, -1.54]]}, {"site": "O2", "mean": -1.98, "tensor": [[-2.34, 0.75, -0.24], [1.03, -2.1, 0.55], [-0.15, 0.53, -1.5]]}]}, "ground_state": {"method": "r²SCAN+U", "program": "dft", "energy_above_hull_meV_per_atom": 0, "magnetic_order": "ferromagnetic"}, "notes_on_the_results": {"notes": ["Where the gap without exact exchange is narrow or closed, as it is here, HSE06's electronic permittivity can be far off."]}, "run_times": {"this_property": ["HSE06 single point (10 atoms, 50 k-points, spin-polarised): 48 s on 16 vCPUs (Intel Xeon).", "HSE06 DFPT permittivity and Born charges with their ground state (10 atoms, 50 k-points, further k-points of its own for the field's response, spin-polarised): 5.3 min on 16 vCPUs (Intel Xeon).", "Together these used 98 vCPU-minutes."]}}